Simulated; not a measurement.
{"formula": "Bi2O3", "space_group": "P-42_1c", "property": "surface energy and band edges", "of": {"face": "(1 1 0)", "termination": "O, with Bi at 1.11 Å beneath it as cut"}, "method": {"name": "r²SCAN on a slab, with HSE06 for the band edges that are marked so", "program": "dft", "known_error": "In our tests on ten faces, ionisation energies were on average 0.4 eV off in HSE06 and 0.8 in r²SCAN, and up to 1.1 and 1.7 too low (MgO), and seven faces' affinities 0.3 and 0.4 eV off on average, and up to 0.9 and 1.2; the surface energy is untested."}, "notes": ["The band edges are the crystal's own, and leave out the face's states in the gap.", "The cut breaks 6.4 Bi–O (2.30 Å) bonds per nm², for the two new faces together.", "The slab is bare and stoichiometric. A learned potential (PET-OMat) chose its cut and starting positions, from which r²SCAN relaxed it, with its middle held. A reconstruction may have been missed.", "The remaining notes are on the crystal's structure and ground state.", "A real form can lie above another if it is made at high pressure or temperature. DFT can also misrank two forms, as r²SCAN puts rutile above anatase, and hcp Co above bcc.", "With spin–orbit coupling a gap in r²SCAN is usually too narrow, so it needn't be nearer the real one than the gap without."], "caution": "Some of these results are doubtful; see the notes after them.", "values": {"surface_energy_J_per_m2": 0.33, "ionisation_energy_eV": 5.5, "electron_affinity_eV": 3.41, "ionisation_energy_hse06_eV": 5.95, "electron_affinity_hse06_eV": 3.27, "gap_at_face_eV": 1.93, "filled_surface_states_above_valence_top_eV": 0.16, "tensile_surface_stress_averaged_over_directions_N_per_m": 0.0, "outer_atoms_move_out_from_slab_middle_A": {"O": -0.32}}, "structure": {"cell": {"a": 7.851, "c": 5.637}, "sites": [["Bi", "8e", 0.0271, 0.2586, 0.243], ["O", "4d", 0, 0.5, 0.4018], ["O", "8e", 0.1794, 0.2111, 0.5467]], "relaxed_in": "r²SCAN", "starting_structure": "a measured one from the Crystallography Open Database", "slab": {"atoms": 60, "thickness_A": 16.7, "surface_cell": {"a": 5.64, "b": 11.1, "gamma": 90.0}}}, "ground_state": {"method": "r²SCAN", "program": "dft", "energy_above_hull_meV_per_atom": 8, "magnetic_order": "none"}, "notes_on_the_results": {"notes": ["The surface energy isn't converged with thickness: a thinner slab gives 0.4 J/m².", "The values leave out spin–orbit coupling, which takes the crystal's gap from 2.10 to 1.93 eV, and can move both band edges.", "The remaining notes are on the crystal's structure and ground state.", "The crystal lies 8 meV per atom above another structure of this formula, a measured one (COD 1526458) in space group P2_1/c.", "Without spin–orbit coupling, a wide gap in r²SCAN of an oxide of Bi is typically within about 10% of the measured edge of absorption."]}, "run_times": {"this_property": ["The learned potential PET-OMat, first guess at the structure, which DFT may not use (20 atoms): 9 s on 4 vCPUs (AMD EPYC).", "The learned potential PET-OMat, screening and relaxations of candidate slabs, 3 runs (at most 128 atoms): from 77 s (1 face) to 19 min (12 faces) on 16 vCPUs (AMD EPYC), summing to 22 min.", "r²SCAN relaxation in a fixed cell, 6 runs (cell with vacuum): from 24 s (40 atoms, 6 k-points, 7 steps) to 1.8 min (100 atoms, 6 k-points, 8 steps) on 16 vCPUs (AMD EPYC), summing to 4.7 min.", "r²SCAN single point, 6 runs (cell with vacuum): from 18 s (60 atoms, 4 k-points) to 49 s (100 atoms, 9 k-points) on 16 vCPUs (AMD EPYC), summing to 2.9 min.", "r²SCAN single point, 6 runs: from 20 s (20 atoms, 54 k-points) to 45 s (40 atoms, 8 k-points, cell with vacuum) on 4 vCPUs (AMD EPYC), summing to 2.9 min.", "r²SCAN single point with band energies, 3 runs (cell with vacuum): from 64 s (60 atoms, 12 k-points, bands at 22 k-points) to 1.7 min (100 atoms, 9 k-points, bands at 14 k-points) on 16 vCPUs (AMD EPYC), summing to 3.9 min.", "r²SCAN single point with band energies (20 atoms, 36 k-points, bands at 1 k-point): 10 s on 4 vCPUs (AMD EPYC).", "HSE06 single point (20 atoms, 36 k-points): 31 s on 16 vCPUs (AMD EPYC).", "HSE06 single point, unfinished (60 atoms, 4 k-points, cell with vacuum): 5.0 h on 16 vCPUs (AMD EPYC).", "HSE06 single point, 2 runs (40 atoms, 6 k-points, cell with vacuum): 7.4 to 12 min each on 16 vCPUs (AMD EPYC).", "Together these used 94 vCPU-hours.", "These runs were for 3 cuts of its faces together."]}}